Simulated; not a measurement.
{"formula": "KCd4P3", "space_group": "R-3m", "property": "infrared spectrum", "method": {"name": "r²SCAN, from the harmonic vibrations at Γ and the Born charges", "program": "dft", "known_error": "In our tests of r²SCAN on 200 measured infrared and Raman lines of 41 crystals, half of the frequencies were within 1.6% and nine in ten within 7%, soft ones worst, but no intensity was compared with a measurement."}, "notes": ["By symmetry, the optical modes are 3A1g + 3Eg, seen in Raman spectra alone; and 4A2u + 4Eu, seen in infrared spectra alone.", "Only a few kinds of bond are examined in naming a mode's motion, so it may also stretch others.", "The lines are at their harmonic, transverse frequencies. Stability away from Γ wasn't calculated. Intensities are areas, averaged over directions and for a mole of the formula as it's written. A relative one has the largest as 100, and is null where symmetry forbids the line. Brackets give the direction of the field that is absorbed. Only the main shares of the kinetic energy are given."], "caution": "The crystal's structure or ground state is in some doubt; see the notes after the results.", "structure": {"cell": {"a": 4.366, "c": 35.675}, "sites": [["K", "3a", 0, 0, 0], ["Cd", "6c", 0, 0, 0.1982], ["Cd", "6c", 0, 0, 0.409], ["P", "3b", 0, 0, 0.5], ["P", "6c", 0, 0, 0.2706]], "relaxed_in": "r²SCAN", "starting_structure": "a measured one from the Crystallography Open Database"}, "values": {"infrared_active_lines": 8, "strongest_line_cm-1": 148, "its_intensity_km_per_mol": 2049, "total_intensity_km_per_mol": 3914, "highest_polar_longitudinal_frequency_cm-1": 295, "lines": [{"frequency_cm-1": 42, "symmetry": "Eu (⊥ c)", "relative_intensity": 3, "raman_active": false, "kinetic_energy": "Cd 83%"}, {"frequency_cm-1": 48, "symmetry": "Eg", "relative_intensity": null, "raman_active": true, "kinetic_energy": "Cd 82%, P 18%"}, {"frequency_cm-1": 58, "symmetry": "A2u (∥ c)", "relative_intensity": 4, "raman_active": false, "kinetic_energy": "Cd 85%"}, {"frequency_cm-1": 61, "symmetry": "A1g", "relative_intensity": null, "raman_active": true, "kinetic_energy": "Cd 98%"}, {"frequency_cm-1": 85, "symmetry": "Eg", "relative_intensity": null, "raman_active": true, "kinetic_energy": "Cd 99%"}, {"frequency_cm-1": 102, "symmetry": "Eu (⊥ c)", "relative_intensity": 2, "raman_active": false, "kinetic_energy": "K 86%"}, {"frequency_cm-1": 108, "symmetry": "A1g", "relative_intensity": null, "raman_active": true, "kinetic_energy": "Cd 86%"}, {"frequency_cm-1": 135, "symmetry": "A2u (∥ c)", "relative_intensity": 9, "raman_active": false, "kinetic_energy": "K 83%"}, {"frequency_cm-1": 148, "symmetry": "Eu (⊥ c)", "relative_intensity": 100, "raman_active": false, "kinetic_energy": "P 92%", "motion": "stretches Cd–P"}, {"frequency_cm-1": 196, "symmetry": "A2u (∥ c)", "relative_intensity": 8, "raman_active": false, "kinetic_energy": "P 73%, Cd 20%", "motion": "stretches Cd–P"}, {"frequency_cm-1": 246, "symmetry": "A2u (∥ c)", "relative_intensity": 13, "raman_active": false, "kinetic_energy": "P 90%", "motion": "stretches Cd–P"}, {"frequency_cm-1": 265, "symmetry": "Eu (⊥ c)", "relative_intensity": 52, "raman_active": false, "kinetic_energy": "P 80%, Cd 19%", "motion": "stretches Cd–P"}, {"frequency_cm-1": 266, "symmetry": "Eg", "relative_intensity": null, "raman_active": true, "kinetic_energy": "P 81%, Cd 19%", "motion": "stretches Cd–P"}, {"frequency_cm-1": 270, "symmetry": "A1g", "relative_intensity": null, "raman_active": true, "kinetic_energy": "P 84%, Cd 16%", "motion": "stretches Cd–P"}]}, "ground_state": {"method": "r²SCAN", "program": "dft", "energy_above_hull_meV_per_atom": 0, "magnetic_order": "none"}, "notes_on_the_results": {"notes": ["The Born charges, as means over directions and each element's atoms, are 1.45 for K, 2.05 for Cd and −3.22 for P. A line's dipole needn't follow from the mean Born charges, since their principal values run from 0.96 to 2.43 for K, from 0.92 to 2.76 for Cd and from −5.06 to −2.01 for P.", "The remaining notes are on the crystal's structure and ground state.", "In r²SCAN, a gap as narrow as this crystal's is often half the real one, or less."]}, "run_times": {"this_property": ["r²SCAN DFPT Γ-point phonons, permittivity and Born charges with their ground state (8 atoms, 242 k-points, further k-points of its own for the field's response): 1.8 min on 16 vCPUs (AMD EPYC)."]}}